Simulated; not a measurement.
{"formula": "Pd2CrSe2", "space_group": "Ibam", "property": "band gap", "method": {"name": "HSE06, without phonons or spin–orbit coupling", "program": "dft", "known_error": "In our tests HSE06 left no gap in two magnets that are measured to have one of about 1 eV or more."}, "notes": ["The calculation keeps the crystal's symmetry, so it could miss a gap that needs orbitals or charges to order, or atoms to pair.", "The remaining notes are on the crystal's structure and ground state.", "r²SCAN can give a metal moments that are too large, or that the real one lacks, and can choose the wrong order."], "values": {"band_gap_eV": 0.0}, "structure": {"cell": {"a": 6.003, "b": 10.73, "c": 5.29}, "sites": [["Pd", "8j", 0.1236, 0.3928, 0], ["Cr", "4a", 0, 0, 0.25], ["Se", "8j", 0.2144, 0.1497, 0]], "relaxed_in": "r²SCAN", "starting_structure": "a calculated one from the Alexandria database"}, "ground_state": {"method": "r²SCAN", "program": "dft", "energy_above_hull_meV_per_atom": 196, "band_gap_eV": 0.0, "magnetic_order": "antiferromagnetic"}, "run_times": {"this_property": ["HSE06 single point with band energies, 2 runs (10 atoms, 5×5×5 k-mesh, bands at 14 k-points, spin-polarised): 77 to 78 s each on 16 vCPUs (AMD EPYC).", "PBEsol+U single point, 2 runs (10 atoms, 16 k-points, spin-polarised): 12 to 14 s each on 4 vCPUs (Intel Xeon).", "PBEsol+U search for the lowest filling of the orbitals (10 atoms, 16 k-points, spin-polarised, light settings): 18 s on 4 vCPUs (Intel Xeon).", "Together these used 44 vCPU-minutes."]}}